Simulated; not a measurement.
{"formula": "NiGa(BO3)2", "space_group": "P-1", "property": "band gap", "method": {"name": "HSE06, without phonons or spin–orbit coupling", "program": "dft", "known_error": "In our tests on 44 magnetic insulators of 3d metals, HSE06 missed the measured gap, mostly an edge of absorption, by 0.7 eV on average, and was usually too wide."}, "notes": ["Whether the gap is direct is judged in the zone of the magnetic cell, which is twice as large as the crystal's primitive cell and folds its bands.", "HSE06 can hold up moments and open a false gap in a compound that is really a metal, as many with one d electron or a mixed valence are.", "The remaining notes are on the crystal's structure and ground state.", "r²SCAN+U can choose the wrong magnetic order, or give one to a crystal that really has none.", "With a U, an order of the d orbitals can distort a crystal far more than it really does."], "values": {"band_gap_eV": 2.06, "gap_type": "indirect", "least_direct_gap_eV": 2.17, "sizes_of_the_largest_moments_within_atomic_spheres_μB": {"Ni": 0.94}}, "structure": {"cell": {"a": 4.498, "b": 4.539, "c": 5.34, "alpha": 89.67, "beta": 65.57, "gamma": 61.73}, "sites": [["Ni", "1a", 0, 0, 0], ["Ga", "1g", 0, 0.5, 0.5], ["B", "2i", 0.4901, 0.7566, 0.2446], ["O", "2i", 0.1947, 0.0555, 0.2426], ["O", "2i", 0.2045, 0.2399, 0.7551], ["O", "2i", 0.4808, 0.4617, 0.2578]], "relaxed_in": "r²SCAN+U (U = 2.4 eV on Ni)", "starting_structure": "a calculated one from the Alexandria database"}, "ground_state": {"method": "r²SCAN+U", "program": "dft", "energy_above_hull_meV_per_atom": 60, "band_gap_eV": 0.54, "magnetic_order": "antiferromagnetic"}, "notes_on_the_results": {"notes": ["The remaining notes are on the crystal's structure and ground state.", "The crystal's relaxation began in space group R-3 with 10 atoms in the primitive cell, and didn't keep that symmetry."]}, "run_times": {"this_property": ["HSE06 single point with band energies (20 atoms, 48 k-points, bands at 3 k-points, spin-polarised): 51 s on 16 vCPUs (AMD EPYC)."]}}